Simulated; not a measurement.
{"formula": "HfTi2Rh", "space_group": "Immm", "property": "orbital make-up of the electronic states", "method": {"name": "r²SCAN, with Löwdin's projections of the states", "program": "our DFT code", "known_error": "In our tests on 61 crystals, our DFT code and VASP agreed within 0.05 eV on a centre and 1 point on a share nine times in ten, but another choice of orbitals often changes a share by 10 to 60% of itself, and typically moves a centre by 0.1 eV, or by 0.3 for an early metal's d and 0.7 for a metal's p."}, "notes": ["Our DFT code projects the states on free atoms' orbitals, made orthogonal by Löwdin's method, and our own script averages over energy, so counts and shares are approximate.", "A shell's centre is the mean energy of the middle 80% of its filled states, over all its element's atoms, and its marks are the means around their 10% and 90% points. Its count includes its share of the bonds, so a formally empty shell has one too.", "Energies are from the Fermi level, and states are counted down to −12 eV, or −17 for Hf 5d and Ti 3d. A shell may have gaps between its marks, so its centre is a mean and needn't be a level. Weight in a distant band can pull a mark far out, and the centre too.", "Densities of states are of both spins, and are converged to about 5%, except beside narrow peaks and in dips. Those at the Fermi level are averaged over about 0.1 eV, so beside a steep edge they take in its tail.", "The rest of the states lies in shells that aren't named, such as most elements' outer s, or in no orbital, as between the atoms. Most metals' empty p shells aren't projected on, so their neighbours' counts and shares take in part of that weight.", "These states are calculated without spin–orbit coupling, which would split Hf 5d.", "The remaining notes are on the crystal's structure and ground state.", "r²SCAN can give a metal moments that are too large, or that the real one lacks, and can choose the wrong order."], "caution": "The crystal's structure or ground state is in some doubt; see the notes after the results.", "values": {"filled_shells": {"Hf 5d": {"electrons_per_atom": 3.0, "centre_eV": -2.31, "lower_mark_eV": -4.2, "upper_mark_eV": -0.5}, "Ti 3d": {"electrons_per_atom": 2.9, "centre_eV": -1.36, "lower_mark_eV": -3.6, "upper_mark_eV": -0.3}, "Rh 4d": {"electrons_per_atom": 8.3, "centre_eV": -3.36, "lower_mark_eV": -4.3, "upper_mark_eV": -2.0}}, "states_at_the_fermi_level_per_eV_per_atom": 0.77, "mean_states_per_eV_per_atom_in_ranges_from_the_fermi_level": {"−1.5 to 0 eV": 0.98, "−0.3 to 0 eV": 0.88, "0 to 0.3 eV": 0.71, "0 to 1.5 eV": 1.1}, "shares_at_the_fermi_level_percent": {"Ti 3d": 56, "Hf 5d": 16, "Rh 4d": 11, "the rest": 16}, "states_at_the_fermi_level_per_eV_per_atom_of_its_element": {"Hf 5d": 0.5, "Ti 3d": 0.86, "Rh 4d": 0.35}}, "structure": {"cell": {"a": 3.252, "b": 4.415, "c": 9.505}, "sites": [["Hf", "2a", 0, 0, 0], ["Ti", "4j", 0.5, 0, 0.266], ["Rh", "2c", 0.5, 0.5, 0]], "relaxed_in": "r²SCAN", "starting_structure": "a calculated one from the Alexandria database"}, "ground_state": {"method": "r²SCAN", "program": "our DFT code", "energy_above_hull_meV_per_atom": 24, "magnetic_order": "antiferromagnetic", "kind_of_order_is_decided_in_this_method": false}, "notes_on_the_results": {"notes": ["Within 1.5 eV of the Fermi level the density of states, per eV and atom and averaged over about 0.1 eV, is highest (1.64) at +0.85 eV. Within 1.5 eV of the Fermi level it is lowest (0.65) at +0.40 eV.", "The remaining notes are on the crystal's structure and ground state.", "The magnetic order is undecided, since the lowest states are too close to rank with confidence."]}, "run_times": {"this_property": ["Our DFT code, r²SCAN single point with density of states (8 atoms, 352 k-points, 2,100-point k-mesh for the density of states, spin-polarised): 36 s on 16 vCPUs (AMD EPYC)."]}}